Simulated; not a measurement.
{"material": "amorphous SiO₂/largely crystalline HfO₂ with an oxide layer of 75% Y and 25% Ti", "family": "dipole layers between amorphous silica and largely crystalline hafnia", "design": {"dopant": "Ti", "codopant": "Y", "share": 75}, "added_cations_1e14_per_cm2": {"Ti": 1.81, "Y": 5.44}, "method": "Learned potentials made this structure. NEP89 quenched the two films, and PET-MAD relaxed them, and then, with every mass set to 25 u, melted the middle of the stack at 5000 K, held it at 3200 K for 4.5 ps, cooled it to 1400 K in 9 ps and then to 100 K, and relaxed it. r²SCAN at 500 eV (PAW, Γ point, dipole correction) then relaxed it for up to 12 steps, towards 0.12 eV/Å. Atoms tagged 0 stayed where the potentials put them, and those tagged 2 moved as one body. The undoped stacks' and crystalline oxides' values were calculated beforehand in the DFT code, with the same PAW files. A threshold shift is the vacuum step of a blank, which is the same stack with a layer of HfO₂, less this stack's.", "check_against_measurements": "This method missed its check: for six elements, differences between mean shifts were 0.32 V off, where 0.25 was allowed and predicting no change gives 0.44. That supports a large change's direction, and not its size. The other quantities are unchecked. Measured with Ti alone, in other stacks: about +0.25 V for 1 nm of its oxide (Maeng et al., Applied Physics Letters 96, 082905, 2010). Measured with Y alone, in other stacks: −0.14 V for 0.1 nm of its oxide, and −0.22 V for 0.7 nm (Zheng et al., IEEE Transactions on Electron Devices, 2022).", "limits": "There is no silicon channel, gate metal or fixed charge, and the layer was put at the interface by hand. The potentials have no explicit long-range electrostatics. PET-MAD's energies favour large dipoles more than r²SCAN's do, so it probably exaggerates differences between layers. The slab's free faces can set its gap. The melt's height is fixed by an assumed volume for each oxide, which the added thickness mostly repeats.", "note": "This is one small glass. Its step scatters from glass to glass by 0.6 to 1.2 V, depending on the layer, so only the mean of many is a prediction. A state's shares are as the DFT code divides it among the atoms, and another division would give other shares.", "zero_of_the_shifts": "The blank only adds HfO₂ to HfO₂, which should shift nothing, yet its vacuum step lies 0.26 ± 0.05 V from that of the stack with no layer, for an unknown cause. So the zero of these shifts is unsure by about that much, and those from the blank were mostly more negative than the measured ones. This layer's mean shift is negative from the blank and positive from the stack with no layer, so the calculation doesn't show which way it moves a threshold.", "threshold_shift_of_all_cells_V": {"mean": -0.217, "standard_error": 0.07, "cells": 128, "mean_from_the_stack_with_no_layer": 0.047}, "r2SCAN": {"vacuum_step_hafnia_less_silica_eV": -1.594, "slab_gap_eV": 3.797, "highest_filled_state_shares": {"O": 0.95, "Si": 0.03, "Hf": 0.0, "Y": 0.01, "Ti": 0.0}, "lowest_empty_state_shares": {"O": 0.23, "Si": 0.0, "Hf": 0.03, "Y": 0.02, "Ti": 0.72}, "threshold_shift_V": 0.596, "largest_force_left_eV_per_angstrom": 0.249, "dopants": {"Ti": {"effective_coordination_number": 4.4, "oxygen_bond_angstrom": 1.869, "share_of_its_oxygens_on_Si": 0.2, "share_of_its_oxygens_on_Hf": 0.6}, "Y": {"effective_coordination_number": 5.51, "oxygen_bond_angstrom": 2.263, "share_of_its_oxygens_on_Si": 0.33, "share_of_its_oxygens_on_Hf": 0.59}}, "Si_O_Si_bridges": 44, "oxygens_on_one_Si": 8, "O_O_bonds": 0}, "structure_from_the_learned_potentials": {"cell_angstrom": [10.5, 10.5, 29.0], "elements": "O O Si Si Si Si O Si O O O Si O O O O O O O O Si Si Si Si O O O O O O O Si O O O O O O Si O Si O O O Si Si Si Si O O Si Si Si O O O Si O O O O O O Si Si Si O O O O O O Hf O O O Hf O Hf O O Hf Hf O Hf O O O O Hf O Hf Hf O O O O O O O O O O O O O O O O Hf O O Hf Hf O Hf O O O O Hf Hf Hf O Hf Hf Hf Hf O O O O O O Hf O O O O Hf Hf O O Hf O O O O O O Y Y Y Y O O O Ti O O O O Y Y Ti", "tags": "010000111110011101010010010000100010011011011011111011111011000100110000112111222221222122211122112221212111111212222112121212211211222112112121111111111111111111111", "positions_angstrom": [[1.488, 1.186, 6.869], [3.771, 1.572, 9.642], [5.208, 3.607, 6.213], [2.001, 6.512, 8.434], [0.108, 1.765, 7.564], [2.524, 10.424, 6.643], [10.266, 1.468, 11.972], [6.829, 8.189, 13.686], [3.173, 3.05, 11.638], [2.306, 8.076, 12.34], [7.313, 3.551, 13.949], [10.142, 4.735, 7.864], [2.964, 9.984, 8.162], [9.802, 10.246, 10.099], [4.712, 9.573, 10.138], [0.415, 0.798, 14.508], [0.076, 7.246, 5.07], [8.064, 7.455, 12.92], [6.92, 10.474, 6.082], [8.459, 3.154, 11.568], [5.449, 0.636, 6.416], [6.545, 5.991, 6.355], [3.734, 4.617, 11.487], [3.738, 6.014, 6.078], [5.057, 3.62, 7.83], [6.777, 3.939, 9.79], [7.717, 6.801, 5.599], [5.443, 2.107, 5.736], [2.614, 6.814, 5.246], [1.752, 9.341, 5.712], [2.051, 7.235, 9.852], [5.653, 4.68, 8.893], [9.348, 0.839, 7.054], [1.266, 7.563, 7.438], [8.479, 8.075, 10.412], [9.539, 5.99, 7.043], [3.376, 6.123, 7.663], [5.876, 9.052, 12.657], [8.218, 4.278, 10.404], [9.103, 8.836, 6.185], [5.625, 10.059, 11.409], [0.388, 1.797, 9.195], [10.342, 3.314, 7.083], [6.004, 7.188, 14.678], [8.534, 2.827, 13.136], [9.23, 7.217, 5.999], [3.343, 1.532, 11.189], [9.892, 0.512, 13.267], [4.698, 4.788, 12.747], [9.239, 4.331, 9.158], [0.364, 0.9, 10.561], [4.172, 0.146, 9.041], [1.683, 6.939, 11.423], [6.835, 4.776, 16.15], [8.262, 5.658, 11.195], [0.039, 6.864, 11.672], [8.924, 7.069, 11.592], [7.96, 9.428, 8.279], [1.928, 0.646, 11.132], [7.12, 10.343, 10.744], [6.523, 4.466, 5.787], [3.907, 4.44, 5.65], [3.986, 0.092, 5.896], [8.323, 9.577, 9.878], [1.427, 7.761, 5.821], [8.323, 10.082, 6.852], [10.089, 9.478, 12.968], [4.467, 4.967, 10.028], [5.176, 6.732, 5.888], [1.083, 5.178, 8.474], [6.45, 5.825, 8.006], [5.37, 0.556, 8.035], [5.769, 4.772, 18.035], [7.08, 3.396, 18.896], [7.547, 4.412, 22.108], [2.676, 2.283, 16.342], [5.687, 9.749, 18.58], [7.393, 0.654, 17.984], [7.548, 8.193, 23.487], [0.552, 6.947, 21.906], [4.047, 4.418, 22.118], [5.798, 5.529, 22.391], [4.045, 8.196, 23.493], [9.284, 0.349, 20.18], [5.798, 0.285, 22.4], [0.547, 4.417, 22.117], [9.297, 1.648, 23.88], [7.665, 5.894, 18.252], [2.296, 1.652, 23.887], [4.047, 2.948, 23.511], [5.797, 1.65, 23.877], [9.636, 9.368, 18.381], [7.461, 7.204, 19.831], [5.176, 6.703, 17.848], [2.297, 9.345, 23.924], [2.297, 4.097, 23.93], [5.749, 5.737, 20.174], [4.357, 0.925, 18.095], [9.294, 4.093, 23.929], [0.55, 9.671, 22.107], [4.04, 1.699, 21.924], [4.355, 4.442, 16.552], [2.296, 6.902, 23.871], [2.467, 6.334, 17.493], [7.546, 1.695, 21.922], [9.229, 5.641, 20.345], [1.157, 4.53, 16.035], [1.802, 7.619, 15.297], [2.365, 6.124, 20.247], [9.039, 4.422, 18.7], [9.25, 8.124, 19.988], [4.035, 6.947, 21.907], [7.69, 1.651, 19.714], [0.549, 8.195, 23.492], [5.799, 9.34, 23.919], [2.297, 0.29, 22.405], [7.547, 9.667, 22.101], [5.794, 8.375, 20.166], [9.128, 3.391, 16.846], [4.045, 9.672, 22.107], [3.995, 1.886, 19.788], [0.547, 2.948, 23.512], [2.569, 4.305, 17.457], [9.298, 6.898, 23.859], [0.503, 1.602, 19.615], [9.297, 5.528, 22.391], [2.297, 5.535, 22.396], [4.167, 7.1, 19.704], [5.778, 0.778, 20.201], [5.8, 4.094, 23.93], [9.224, 5.969, 15.474], [4.107, 3.705, 18.996], [5.795, 6.9, 23.858], [0.549, 1.7, 21.925], [7.547, 2.946, 23.508], [2.324, 0.871, 20.218], [9.384, 2.852, 19.88], [9.296, 9.338, 23.917], [3.853, 8.75, 18.575], [0.501, 6.925, 19.803], [9.299, 0.284, 22.4], [0.907, 8.571, 18.839], [7.545, 6.941, 21.903], [0.58, 6.522, 16.371], [3.069, 10.029, 15.483], [2.361, 5.474, 11.658], [8.393, 1.209, 13.6], [4.609, 0.772, 11.986], [1.305, 3.091, 18.58], [0.017, 0.707, 17.854], [1.582, 9.249, 13.906], [7.557, 7.309, 16.368], [5.275, 4.016, 14.602], [0.49, 2.306, 16.071], [9.696, 8.139, 16.792], [0.029, 5.729, 18.22], [5.274, 1.733, 15.274], [3.892, 0.941, 16.232], [7.472, 8.612, 18.236], [9.706, 3.385, 14.15], [7.574, 9.145, 14.807], [5.48, 9.65, 16.558], [3.748, 7.97, 16.449], [7.02, 0.48, 15.718], [8.505, 4.332, 15.387]]}, "structure_after_r2SCAN": {"cell_angstrom": [10.5, 10.5, 29.0], "elements": "O O Si Si Si Si O Si O O O Si O O O O O O O O Si Si Si Si O O O O O O O Si O O O O O O Si O Si O O O Si Si Si Si O O Si Si Si O O O Si O O O O O O Si Si Si O O O O O O Hf O O O Hf O Hf O O Hf Hf O Hf O O O O Hf O Hf Hf O O O O O O O O O O O O O O O O Hf O O Hf Hf O Hf O O O O Hf Hf Hf O Hf Hf Hf Hf O O O O O O Hf O O O O Hf Hf O O Hf O O O O O O Y Y Y Y O O O Ti O O O O Y Y Ti", "tags": "010000111110011101010010010000100010011011011011111011111011000100110000112111222221222122211122112221212111111212222112121212211211222112112121111111111111111111111", "positions_angstrom": [[1.488, 1.186, 6.869], [3.748, 1.595, 9.588], [5.208, 3.607, 6.213], [2.001, 6.512, 8.434], [0.108, 1.765, 7.564], [2.524, 10.424, 6.643], [10.362, 1.634, 11.89], [6.934, 8.496, 13.642], [3.2, 3.138, 11.601], [2.346, 8.156, 12.24], [7.716, 3.907, 13.86], [10.142, 4.735, 7.864], [2.964, 9.984, 8.162], [9.835, 10.307, 10.094], [4.74, 9.613, 10.148], [0.745, 1.1, 14.361], [0.076, 7.246, 5.07], [8.093, 7.545, 12.972], [6.92, 10.474, 6.082], [8.59, 3.261, 11.491], [5.449, 0.636, 6.416], [6.545, 5.991, 6.355], [3.744, 4.709, 11.451], [3.738, 6.014, 6.078], [5.057, 3.62, 7.83], [6.763, 3.974, 9.834], [7.717, 6.801, 5.599], [5.443, 2.107, 5.736], [2.614, 6.814, 5.246], [1.752, 9.341, 5.712], [2.038, 7.256, 9.833], [5.653, 4.68, 8.893], [9.348, 0.839, 7.054], [1.266, 7.563, 7.438], [8.452, 8.193, 10.479], [9.539, 5.99, 7.043], [3.376, 6.123, 7.663], [5.954, 9.218, 12.571], [8.214, 4.377, 10.383], [9.103, 8.836, 6.185], [5.684, 10.208, 11.335], [0.442, 1.834, 9.175], [10.342, 3.314, 7.083], [6.071, 7.653, 14.732], [8.869, 3.088, 13.055], [9.23, 7.217, 5.999], [3.377, 1.631, 11.143], [10.125, 0.722, 13.248], [4.773, 4.942, 12.644], [9.208, 4.395, 9.132], [0.421, 0.948, 10.53], [4.172, 0.146, 9.041], [1.682, 6.995, 11.404], [7.333, 5.33, 15.944], [8.237, 5.761, 11.18], [0.035, 6.929, 11.666], [8.926, 7.154, 11.611], [7.96, 9.428, 8.279], [1.984, 0.69, 11.159], [7.159, 10.514, 10.66], [6.523, 4.466, 5.787], [3.907, 4.44, 5.65], [3.986, 0.092, 5.896], [8.345, 9.662, 9.861], [1.427, 7.761, 5.821], [8.323, 10.082, 6.852], [10.318, 9.689, 12.982], [4.446, 5.016, 9.979], [5.176, 6.732, 5.888], [1.083, 5.178, 8.474], [6.45, 5.825, 8.006], [5.37, 0.556, 8.035], [6.224, 5.336, 17.851], [7.57, 3.999, 18.704], [7.959, 5.038, 21.874], [3.079, 2.764, 16.092], [6.032, 10.364, 18.397], [7.755, 1.254, 17.761], [7.96, 8.819, 23.253], [0.964, 7.573, 21.672], [4.459, 5.044, 21.884], [6.21, 6.155, 22.157], [4.457, 8.822, 23.259], [9.687, 0.915, 19.941], [6.21, 0.911, 22.166], [0.959, 5.043, 21.883], [9.709, 2.273, 23.646], [8.109, 6.495, 18.044], [2.708, 2.278, 23.653], [4.459, 3.574, 23.277], [6.209, 2.275, 23.644], [10.075, 9.892, 18.106], [7.86, 7.828, 19.594], [5.593, 7.232, 17.662], [2.709, 9.97, 23.69], [2.709, 4.723, 23.696], [6.217, 6.358, 19.972], [4.657, 1.482, 17.902], [9.706, 4.719, 23.695], [0.962, 10.297, 21.874], [4.452, 2.325, 21.69], [4.841, 4.913, 16.353], [2.708, 7.528, 23.637], [2.942, 6.763, 17.248], [7.958, 2.321, 21.688], [9.646, 6.231, 20.114], [1.6, 4.951, 15.883], [2.253, 8.106, 15.121], [2.778, 6.722, 20.024], [9.449, 5.0, 18.495], [9.672, 8.707, 19.717], [4.447, 7.573, 21.673], [8.103, 2.231, 19.483], [0.961, 8.82, 23.258], [6.211, 9.966, 23.685], [2.709, 0.916, 22.171], [7.959, 10.293, 21.867], [6.206, 8.994, 19.938], [9.623, 3.905, 16.658], [4.458, 10.298, 21.874], [4.231, 2.502, 19.529], [0.959, 3.574, 23.278], [3.08, 4.738, 17.241], [9.71, 7.523, 23.625], [0.966, 2.067, 19.431], [9.709, 6.154, 22.157], [2.709, 6.16, 22.162], [4.584, 7.674, 19.478], [6.158, 1.405, 19.956], [6.212, 4.72, 23.696], [9.729, 6.4, 15.246], [4.68, 4.323, 18.809], [6.207, 7.526, 23.624], [0.961, 2.325, 21.691], [7.959, 3.572, 23.274], [2.717, 1.232, 20.07], [9.911, 3.397, 19.557], [9.708, 9.964, 23.683], [4.252, 9.284, 18.346], [0.917, 7.48, 19.578], [9.711, 0.91, 22.166], [1.335, 9.083, 18.55], [7.958, 7.567, 21.67], [1.076, 6.96, 16.175], [3.467, 10.526, 15.157], [2.359, 5.533, 11.664], [8.69, 1.51, 13.647], [4.668, 0.905, 11.919], [2.279, 3.421, 18.692], [0.478, 1.264, 17.624], [1.971, 9.631, 13.655], [8.055, 7.75, 16.16], [5.685, 4.436, 14.44], [0.916, 2.736, 15.766], [10.119, 8.596, 16.571], [0.528, 6.193, 18.036], [5.677, 2.21, 15.076], [4.289, 1.374, 15.994], [7.857, 9.2, 17.941], [10.108, 3.703, 13.941], [7.777, 9.519, 14.602], [5.758, 10.272, 16.363], [4.234, 8.427, 16.187], [7.38, 0.932, 15.551], [8.962, 4.786, 15.199]]}, "run_times": ["melt and quench of 2 cells with the learned potential PET-MAD, 64 runs (165 atoms): 2,120 to 9,281 s each on 4 vCPUs (AMD EPYC, Intel Xeon).", "r²SCAN relaxation, 128 runs (165 atoms): 113 to 1,138 s each on 16 vCPUs (AMD EPYC, Intel Xeon).", "HSE06 single point, 4 runs (165 atoms): 720 to 931 s each on 16 vCPUs (Intel Xeon)."]}